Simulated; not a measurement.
{"material": "amorphous SiO₂/largely crystalline HfO₂ with an oxide layer of 50% Gd and 50% La", "family": "dipole layers between amorphous silica and largely crystalline hafnia", "design": {"dopant": "La", "codopant": "Gd", "share": 50}, "added_cations_1e14_per_cm2": {"Gd": 3.63, "La": 3.63}, "method": "Learned potentials made this structure. NEP89 quenched the two films, and PET-MAD relaxed them, and then, with every mass set to 25 u, melted the middle of the stack at 5000 K, held it at 3200 K for 4.5 ps, cooled it to 1400 K in 9 ps and then to 100 K, and relaxed it. r²SCAN in VASP at 420 eV (PAW, Γ point, dipole correction) then relaxed it for up to 12 steps, towards 0.12 eV/Å. Atoms tagged 0 stayed where the potentials put them, and those tagged 2 moved as one body. A threshold shift is the vacuum step of a blank, which is the same stack with a layer of HfO₂, less this stack's. The learned potential is poor for open 4f shells, so it melted Y in place of Gd, and only the DFT relaxation tells the two apart. There Gd is trivalent, with its 4f electrons held in the core, so their levels are left out of the gap. Our DFT code has no PAW file of Eu, Gd or Yb with 4f in the core, so VASP calculated these cells. The undoped ones are our DFT code's.", "check_against_measurements": "This method missed its check: for six elements, differences between mean shifts were 0.32 V off, where 0.25 was allowed and predicting no change gives 0.44. That supports a large change's direction, and not its size. The other quantities are unchecked. Measured with Gd alone, in other stacks: about −0.35 V from a cap of unknown dose, though +0.11 V without the gate's silicon overlayer (Caraveo-Frescas et al., Applied Physics Letters, 2012).", "limits": "There is no silicon channel, gate metal or fixed charge, and the layer was put at the interface by hand. The potentials have no explicit long-range electrostatics. PET-MAD's energies favour large dipoles more than r²SCAN's do, so it probably exaggerates differences between layers. The slab's free faces can set its gap. The melt's height is fixed by an assumed volume for each oxide, which the added thickness mostly repeats.", "note": "This is one small glass. Its step scatters from glass to glass by 0.6 to 1.2 V, depending on the layer, so only the mean of many is a prediction. A state's shares are of its weight inside VASP's PAW spheres, and another division would give other shares.", "zero_of_the_shifts": "The blank only adds HfO₂ to HfO₂, which should shift nothing, yet its vacuum step lies 0.26 ± 0.05 V from that of the stack with no layer, for an unknown cause. So the zero of these shifts is unsure by about that much, and those from the blank were mostly more negative than the measured ones.", "threshold_shift_of_all_cells_V": {"mean": -0.617, "standard_error": 0.077, "cells": 128, "mean_from_the_stack_with_no_layer": -0.352}, "r2SCAN": {"vacuum_step_hafnia_less_silica_eV": -1.228, "slab_gap_eV": 4.318, "highest_filled_state_shares": {"O": 0.94, "Si": 0.0, "Hf": 0.06, "Gd": 0.0, "La": 0.0}, "lowest_empty_state_shares": {"O": 0.2, "Si": 0.01, "Hf": 0.4, "Gd": 0.08, "La": 0.3}, "threshold_shift_V": 0.48, "largest_force_left_eV_per_angstrom": 0.183, "dopants": {"Gd": {"effective_coordination_number": 5.74, "oxygen_bond_angstrom": 2.308, "share_of_its_oxygens_on_Si": 0.48, "share_of_its_oxygens_on_Hf": 0.57}, "La": {"effective_coordination_number": 4.69, "oxygen_bond_angstrom": 2.394, "share_of_its_oxygens_on_Si": 0.28, "share_of_its_oxygens_on_Hf": 0.72}}, "Si_O_Si_bridges": 41, "oxygens_on_one_Si": 14, "O_O_bonds": 0}, "structure_from_the_learned_potentials": {"cell_angstrom": [10.5, 10.5, 29.0], "elements": "O Si Si O Si Si O O O O O O O O Si Si O Si O O Si O Si O O O O O O O O O Si Si Si Si O Si O O O O O O O O O Si Si Si O O Si O Si Si Si O O Si O Si O O O O O O O O Si O O O O Hf O Hf Hf O O Hf O O Hf O O O O O O O O O Hf O O O O Hf Hf O Hf Hf Hf O O Hf O Hf O O Hf Hf Hf O Hf O Hf Hf O Hf O O O O O O O O O O O O Hf O O Hf O O Hf Hf O O O O O Gd O La La O Gd Gd O Gd O O O La La O O O", "tags": "00111101010010011110101010000111100000111001111110000100010111100000100121211221211121122222111212121221122221222221121211111112212111122221121211111111111111111111", "positions_angstrom": [[3.792, 8.636, 7.582], [7.759, 6.128, 5.848], [9.806, 1.225, 9.413], [5.13, 6.949, 12.468], [10.429, 8.786, 8.839], [2.137, 9.333, 10.902], [2.529, 9.743, 5.652], [4.137, 5.182, 9.774], [0.84, 8.974, 7.456], [9.613, 7.372, 8.913], [9.82, 1.981, 7.984], [0.315, 0.647, 5.964], [0.93, 8.626, 10.121], [5.934, 2.507, 5.558], [5.158, 8.145, 8.323], [6.116, 0.278, 11.66], [7.558, 4.05, 11.798], [3.161, 1.128, 9.066], [3.156, 1.672, 13.513], [5.305, 6.587, 7.94], [0.643, 9.902, 13.612], [7.894, 6.068, 7.46], [8.39, 4.68, 13.096], [7.062, 10.428, 5.512], [6.396, 3.043, 9.693], [6.581, 5.103, 5.4], [7.075, 1.338, 7.71], [5.059, 8.904, 5.275], [7.426, 7.683, 5.44], [5.192, 8.192, 9.935], [3.028, 8.061, 11.463], [6.32, 0.425, 10.072], [7.88, 3.534, 10.284], [0.003, 4.905, 5.987], [1.467, 10.311, 6.737], [2.9, 5.617, 5.782], [6.392, 8.9, 7.58], [5.436, 4.038, 5.866], [0.352, 1.014, 13.844], [5.154, 9.547, 12.101], [8.709, 2.14, 10.259], [0.161, 3.307, 5.834], [8.515, 2.015, 5.661], [7.278, 5.342, 14.126], [1.64, 10.051, 12.277], [0.604, 1.272, 10.32], [3.09, 2.299, 10.206], [8.312, 9.667, 13.545], [6.091, 1.576, 8.945], [7.073, 1.446, 6.092], [10.377, 5.223, 7.586], [4.625, 1.343, 8.29], [3.629, 8.592, 5.946], [8.645, 4.785, 9.557], [6.535, 8.962, 5.941], [9.963, 1.967, 6.364], [4.356, 5.309, 8.205], [5.706, 1.441, 14.7], [9.2, 5.596, 5.266], [4.699, 2.026, 13.598], [3.09, 10.251, 9.989], [4.67, 8.133, 11.46], [9.504, 10.116, 9.081], [1.372, 5.433, 5.314], [4.016, 4.548, 5.194], [2.956, 5.472, 7.407], [5.168, 4.098, 7.481], [2.117, 0.875, 7.811], [8.524, 0.18, 14.835], [3.246, 7.139, 5.374], [9.157, 5.873, 8.439], [7.527, 0.01, 12.395], [4.336, 7.432, 23.806], [2.637, 5.887, 17.47], [0.838, 10.246, 23.761], [7.89, 2.846, 18.397], [4.939, 5.719, 15.57], [0.838, 3.626, 22.271], [4.338, 8.878, 22.284], [0.98, 6.315, 19.588], [6.09, 5.041, 21.789], [2.598, 5.185, 19.51], [7.763, 3.902, 20.131], [4.369, 9.006, 20.199], [4.337, 3.626, 22.273], [2.697, 8.722, 17.881], [7.393, 8.485, 14.16], [6.09, 10.291, 21.799], [0.837, 4.992, 23.746], [7.835, 10.246, 23.76], [7.84, 4.993, 23.746], [2.588, 5.04, 21.79], [9.591, 4.003, 18.17], [9.421, 6.656, 17.956], [0.619, 2.592, 18.467], [7.835, 2.188, 23.802], [6.151, 3.971, 18.043], [7.835, 7.433, 23.804], [1.12, 8.938, 14.777], [6.086, 6.288, 23.376], [5.878, 10.244, 19.681], [4.335, 2.186, 23.804], [0.838, 8.88, 22.286], [7.905, 7.818, 18.544], [4.522, 2.604, 18.458], [2.588, 2.511, 21.988], [9.588, 7.765, 21.994], [7.837, 8.879, 22.285], [9.586, 10.292, 21.804], [6.134, 5.347, 19.649], [6.086, 7.765, 21.993], [2.587, 10.292, 21.801], [9.586, 6.287, 23.376], [9.586, 1.044, 23.385], [2.587, 6.288, 23.376], [9.286, 1.569, 19.065], [9.713, 5.414, 19.647], [0.837, 2.188, 23.8], [9.793, 10.208, 19.595], [6.087, 1.041, 23.382], [6.462, 6.552, 17.963], [9.528, 1.991, 15.157], [1.317, 5.953, 14.995], [4.32, 6.274, 19.51], [0.777, 3.802, 20.135], [4.37, 2.839, 16.499], [6.4, 1.418, 18.643], [9.586, 2.513, 21.99], [4.341, 10.244, 23.758], [7.915, 2.458, 16.358], [4.338, 4.992, 23.746], [0.508, 2.531, 16.389], [1.149, 0.717, 18.971], [4.029, 0.778, 19.134], [2.586, 9.816, 19.508], [9.588, 5.04, 21.788], [6.085, 2.512, 21.989], [7.836, 3.627, 22.271], [2.588, 7.766, 21.994], [4.44, 3.8, 20.102], [5.921, 6.97, 14.318], [2.587, 1.043, 23.383], [7.834, 9.331, 20.107], [0.837, 7.432, 23.805], [2.527, 3.392, 18.287], [2.179, 4.224, 12.26], [9.76, 9.223, 12.987], [1.549, 2.064, 12.076], [9.322, 9.274, 17.924], [1.157, 6.287, 12.842], [0.852, 7.566, 16.869], [0.813, 9.014, 20.187], [4.208, 3.865, 11.349], [6.129, 3.78, 15.556], [9.052, 3.392, 13.886], [4.447, 7.28, 17.413], [9.535, 5.677, 12.622], [5.387, 1.666, 12.112], [4.858, 3.656, 13.644], [2.594, 4.219, 15.806], [6.432, 10.238, 15.985], [5.15, 8.373, 15.527], [6.197, 9.128, 18.054], [7.906, 6.503, 20.075]]}, "structure_after_r2SCAN": {"cell_angstrom": [10.5, 10.5, 29.0], "elements": "O Si Si O Si Si O O O O O O O O Si Si O Si O O Si O Si O O O O O O O O O Si Si Si Si O Si O O O O O O O O O Si Si Si O O Si O Si Si Si O O Si O Si O O O O O O O O Si O O O O Hf O Hf Hf O O Hf O O Hf O O O O O O O O O Hf O O O O Hf Hf O Hf Hf Hf O O Hf O Hf O O Hf Hf Hf O Hf O Hf Hf O Hf O O O O O O O O O O O O Hf O O Hf O O Hf Hf O O O O O Gd O La La O Gd Gd O Gd O O O La La O O O", "tags": "00111101010010011110101010000111100000111001111110000100010111100000100121211221211121122222111212121221122221222221121211111112212111122221121211111111111111111111", "positions_angstrom": [[3.792, 8.636, 7.582], [7.759, 6.128, 5.848], [9.824, 1.2, 9.402], [5.235, 6.811, 12.349], [10.445, 8.768, 8.836], [2.252, 9.265, 10.794], [2.529, 9.743, 5.652], [4.13, 5.19, 9.77], [0.84, 8.974, 7.456], [9.615, 7.365, 8.919], [9.82, 1.981, 7.984], [0.315, 0.647, 5.964], [1.001, 8.589, 10.069], [5.934, 2.507, 5.558], [5.158, 8.145, 8.323], [6.175, 0.174, 11.597], [7.613, 3.998, 11.762], [3.177, 1.108, 9.047], [3.221, 1.694, 13.556], [5.305, 6.587, 7.94], [0.811, 9.758, 13.422], [7.894, 6.068, 7.46], [8.584, 4.6, 12.968], [7.062, 10.428, 5.512], [6.394, 3.008, 9.696], [6.581, 5.103, 5.4], [7.075, 1.338, 7.71], [5.059, 8.904, 5.275], [7.426, 7.683, 5.44], [5.278, 8.174, 9.916], [3.114, 7.979, 11.371], [6.333, 0.348, 10.009], [7.9, 3.491, 10.245], [0.003, 4.905, 5.987], [1.467, 10.311, 6.737], [2.9, 5.617, 5.782], [6.392, 8.9, 7.58], [5.436, 4.038, 5.866], [0.524, 0.84, 13.762], [5.235, 9.441, 12.097], [8.708, 2.089, 10.234], [0.161, 3.307, 5.834], [8.515, 2.015, 5.661], [7.538, 5.271, 14.047], [1.833, 10.04, 12.148], [0.638, 1.263, 10.282], [3.119, 2.251, 10.216], [8.479, 9.546, 13.329], [6.091, 1.541, 8.94], [7.073, 1.446, 6.092], [10.377, 5.223, 7.586], [4.625, 1.343, 8.29], [3.629, 8.592, 5.946], [8.642, 4.75, 9.518], [6.535, 8.962, 5.941], [9.963, 1.967, 6.364], [4.356, 5.309, 8.205], [5.845, 1.241, 14.564], [9.2, 5.596, 5.266], [4.799, 1.908, 13.557], [3.188, 10.185, 9.882], [4.752, 8.043, 11.422], [9.523, 10.094, 9.087], [1.372, 5.433, 5.314], [4.016, 4.548, 5.194], [2.956, 5.472, 7.407], [5.168, 4.098, 7.481], [2.117, 0.875, 7.811], [8.702, 0.046, 14.625], [3.246, 7.139, 5.374], [9.157, 5.873, 8.439], [7.631, -0.095, 12.238], [4.531, 7.171, 23.493], [2.841, 5.604, 17.217], [1.033, 9.985, 23.448], [8.074, 2.561, 18.157], [5.11, 5.632, 15.34], [1.033, 3.365, 21.958], [4.533, 8.617, 21.971], [1.15, 6.032, 19.251], [6.285, 4.78, 21.476], [2.781, 4.913, 19.2], [7.959, 3.638, 19.853], [4.555, 8.761, 19.896], [4.532, 3.364, 21.96], [2.849, 8.498, 17.619], [7.631, 8.307, 13.914], [6.285, 10.03, 21.486], [1.032, 4.73, 23.433], [8.03, 9.984, 23.447], [8.035, 4.732, 23.433], [2.783, 4.779, 21.477], [9.754, 3.719, 17.917], [9.558, 6.347, 17.689], [0.802, 2.333, 18.198], [8.03, 1.927, 23.489], [6.335, 3.689, 17.817], [8.03, 7.171, 23.492], [1.291, 8.636, 14.439], [6.282, 6.027, 23.063], [6.059, 9.983, 19.392], [4.53, 1.925, 23.491], [1.033, 8.618, 21.973], [8.08, 7.534, 18.287], [4.68, 2.354, 18.173], [2.783, 2.25, 21.676], [9.783, 7.504, 21.681], [8.032, 8.618, 21.972], [9.781, 10.03, 21.491], [6.315, 5.086, 19.375], [6.282, 7.504, 21.68], [2.782, 10.031, 21.489], [9.782, 6.025, 23.063], [9.781, 0.783, 23.072], [2.782, 6.026, 23.063], [9.465, 1.277, 18.759], [9.88, 5.136, 19.363], [1.032, 1.927, 23.488], [9.985, 9.933, 19.302], [6.282, 0.779, 23.07], [6.671, 6.25, 17.682], [9.692, 1.86, 14.945], [1.384, 5.751, 14.874], [4.514, 5.992, 19.253], [0.956, 3.547, 19.846], [4.532, 2.704, 16.251], [6.58, 1.111, 18.269], [9.781, 2.252, 21.678], [4.536, 9.983, 23.445], [8.107, 2.276, 16.124], [4.533, 4.73, 23.433], [0.696, 2.338, 16.142], [1.322, 0.465, 18.703], [4.232, 0.517, 18.835], [2.769, 9.593, 19.229], [9.783, 4.779, 21.476], [6.28, 2.251, 21.677], [8.031, 3.366, 21.959], [2.783, 7.505, 21.681], [4.628, 3.526, 19.817], [6.132, 6.869, 14.136], [2.782, 0.781, 23.071], [8.03, 9.065, 19.824], [1.032, 7.171, 23.492], [2.703, 3.099, 18.042], [2.355, 4.218, 12.352], [9.925, 9.167, 12.718], [1.595, 2.091, 12.051], [9.501, 8.979, 17.651], [1.283, 6.312, 12.774], [1.012, 7.254, 16.712], [1.01, 8.754, 19.887], [4.348, 3.823, 11.326], [6.348, 3.723, 15.437], [9.31, 3.277, 13.656], [4.63, 7.075, 17.166], [9.703, 5.578, 12.411], [5.408, 1.54, 12.045], [5.028, 3.535, 13.583], [2.724, 3.952, 15.446], [6.665, 10.104, 15.839], [5.389, 8.262, 15.31], [6.394, 8.835, 17.816], [8.078, 6.24, 19.818]]}, "run_times": ["melt and quench of 2 cells with the learned potential PET-MAD, 64 runs (164 atoms): 2,233 to 5,214 s each on 4 vCPUs (AMD EPYC, Intel Xeon).", "r²SCAN relaxation in VASP, 128 runs (164 atoms): 1,324 to 6,794 s each on 16 vCPUs (AMD EPYC, Intel Xeon).", "HSE06 single point in VASP, 4 runs (164 atoms): 1,535 to 2,508 s each on 16 vCPUs (AMD EPYC)."]}